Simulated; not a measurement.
{"formula": "Sr5Zn6", "space_group": "Cmmm", "property": "Bader charges", "method": {"name": "r²SCAN, with Bader's analysis of the density", "program": "our DFT code", "known_error": "In our tests on over 100 crystals, our DFT code's and VASP's mean charges of an element differed by 0.01 e in the median, and by about 0.3 e at most, in perchlorates, where our DFT code's match a calculation with all the electrons."}, "notes": ["Sites are numbered by element in the order of the structure's list, and are given only where an element's atoms differ by 0.05 e or more.", "A Bader charge is not an oxidation state: in a salt it's usually smaller, and in an alloy it also counts how the atoms share the space.", "Our own script averages the atoms' charges, and gives any maximum of the density on a bond between two like atoms of a non-metal or metalloid to those atoms.", "Electrons between the atoms, as in an electride, count as an atom's unless the density has a maximum there."], "structure": {"cell": {"a": 4.59, "b": 31.399, "c": 4.534}, "sites": [["Sr", "2a", 0, 0, 0], ["Sr", "4i", 0, 0.3864, 0], ["Sr", "4j", 0, 0.1954, 0.5], ["Zn", "4i", 0, 0.27, 0], ["Zn", "4j", 0, 0.081, 0.5], ["Zn", "4j", 0, 0.46, 0.5]], "relaxed_in": "r²SCAN", "starting_structure": "a calculated one from the Alexandria database"}, "values": {"mean_charges_e": {"Sr": 1.25, "Zn": -1.05}, "charges_of_unlike_sites_e": {"Sr1": 1.35, "Sr2": 1.23, "Sr3": 1.23, "Zn1": -1.21, "Zn2": -1.17, "Zn3": -0.75}, "mean_basin_volumes_Å3": {"Sr": 24.0, "Zn": 34.4}}, "ground_state": {"method": "r²SCAN", "program": "our DFT code", "energy_above_hull_meV_per_atom": 6, "magnetic_order": "none"}, "run_times": {"this_property": ["Our DFT code, r²SCAN single point with Bader charges (11 atoms, 288 k-points): 62 s on 4 vCPUs (AMD EPYC)."]}}